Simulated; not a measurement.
{"formula": "CsTlSn2F6", "space_group": "Amm2", "property": "spin–orbit splittings at the band edges", "method": {"name": "r²SCAN with spin–orbit coupling", "program": "dft", "known_error": "In our tests on 11 semiconductors with no atom heavier than tellurium, r²SCAN's split-off energies were typically 5% under the measured ones (in Carrier and Wei, arXiv:cond-mat/0403409), while its gaps are usually too narrow, and its spin splittings have had only one test against measurement (Sakano et al., arXiv:1205.3005)."}, "notes": ["The bands, and so the gap, were made self-consistent with spin–orbit coupling, with no atom moved.", "Coordinates of k are in the reciprocal axes of the conventional cell.", "The remaining notes are on the crystal's structure and ground state.", "Without spin–orbit coupling, the gap in r²SCAN+rVV10 of a halide of Tl or Pb is typically about 10% too narrow.", "With spin–orbit coupling a gap in r²SCAN+rVV10 is usually too narrow, so it needn't be nearer the real one than the gap without."], "caution": "The crystal's structure or ground state is in some doubt; see the notes after the results.", "values": {"r²SCAN_gap_without_the_coupling_eV": 3.06, "r²SCAN_gap_with_the_coupling_eV": 2.88, "valence_top_at": "near k = (0.49, 0.01, 0)", "conduction_bottom_at": "near k = (0.47, 0.01, 1)", "valence_spin_splitting_meV": 5, "valence_spin_splitting_coefficient_α_eV_Å": 0.15, "conduction_spin_splitting_meV": 65, "conduction_spin_splitting_coefficient_α_eV_Å": 0.66}, "structure": {"cell": {"a": 4.386, "b": 8.401, "c": 11.006}, "sites": [["Cs", "2a", 0, 0, 0], ["Tl", "2a", 0, 0, 0.4462], ["Sn", "4e", 0.5, 0.2327, 0.7254], ["F", "2b", 0.5, 0, 0.2062], ["F", "2b", 0.5, 0, 0.827], ["F", "4d", 0, 0.2311, 0.2695], ["F", "4e", 0.5, 0.2968, 0.9045]], "relaxed_in": "r²SCAN+rVV10", "starting_structure": "a calculated one, made by putting other elements into a structure from the Materials Project or the Crystallography Open Database and relaxing it with the learned potential PET-OMat"}, "ground_state": {"method": "r²SCAN+rVV10", "program": "dft", "energy_above_hull_meV_per_atom": 30, "magnetic_order": "none"}, "notes_on_the_results": {"notes": ["Without the coupling, neither edge is a threefold level that lies clear of the other bands, so no split-off energy is given.", "Spins at the valence edge: the band's two branches lie 5.0 meV apart. The edge lies 0.022 Å⁻¹ from the zone-boundary point k = (0.5, 0, 0), where time reversal makes them meet, and 1.1 meV higher than the band there. Near that point they part by 2αk, with a linear coefficient α of 0.15 eV Å along [0 1 0], 0.10 along [1 0 0], and next to nothing at right angles to both. The spins circle round the point at right angles to k, in Rashba's pattern. Their component along any one axis makes up at most 71% of their squared length, with each direction of k weighted by its splitting squared. Rashba's pattern makes up 96% of the spins' squared length, with the same weights.", "Spins at the conduction edge: the band's two branches lie 65 meV apart. The edge lies 0.050 Å⁻¹ from the zone-boundary point k = (0.5, 0, 1), where time reversal makes them meet, and 17 meV lower than the band there. Near that point they part by 2αk, with a linear coefficient α of 0.66 eV Å along [1 0 0], 0.13 along [0 1 0], and next to nothing at right angles to both. The spins keep mostly to one axis, along [0 1 0]. Their component along it makes up 97% of their squared length, with each direction of k weighted by its splitting squared. Rashba's pattern makes up 67% of the spins' squared length, with the same weights.", "The remaining notes are on the crystal's structure and ground state.", "The crystal's relaxation moved far from the starting structure.", "The crystal's strongest bonds, judged by their lengths, formed layers before its relaxation, and now form a three-dimensional network."]}, "run_times": {"this_property": ["r²SCAN single point, 2 runs (10 atoms): 19 s (54 k-points) and 32 s (216 k-points) on 4 vCPUs (Intel Xeon).", "r²SCAN single point with band energies, 2 runs (10 atoms, 54 k-points): 15 s (bands at 16 k-points) and 36 s (bands at 76 k-points) on 4 vCPUs (Intel Xeon).", "r²SCAN+SOC single point with band energies (10 atoms, 54 k-points, with a search for the band edges over many further k-points): 31 s on 16 vCPUs (Intel Xeon).", "Together these used 15 vCPU-minutes."]}}